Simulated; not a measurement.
{"formula": "Al2O3", "space_group": "R-3c", "property": "the gap in a hybrid whose exact exchange follows the crystal's screening at every distance", "method": {"name": "a range-separated dielectric-dependent hybrid, starting from the crystal as relaxed in r²SCAN", "program": "dft", "run_in": "DD-RSH-CAM", "in_general": "DD-RSH-CAM (Chen et al., 2018, Phys. Rev. Materials 2, 073803) has full exact exchange at short range, and at long range a share 1/ε∞, by r²SCAN. Elements beyond Ni bring spin–orbit coupling, except beside some lanthanides. Zero-point motion is omitted. On 37 semiconductors without O or Cu, at measured cells, its mean error was 0.16 eV, and plain HSE06's 0.22. Many oxides' gaps are 0.5 to 1 eV too wide. The DFT code gives the permittivity, the screening and the levels. Our own scripts fit the range, and find the band edges, taking levels between the k-mesh's points from a like hybrid of shorter range.", "caveats": ["DD-RSH-CAM tends to overestimate gaps over 10 eV. In our tests four that it put at 13.7 to 23.7 eV were 0.6 to 2.1 eV too wide, with zero-point motion allowed for."]}, "notes": ["The DFT code calculated the crystal as relaxed in r²SCAN, with no atom moved, and made its orbitals self-consistent in the dielectric-dependent hybrid DD-RSH-CAM. Here its share of exact exchange falls from 100% at short range to 32.7% at long range, and the rest is PBE's. The share is half way down when two electrons are 0.31 Å apart.", "DD-RSH-CAM tends to overestimate gaps over 10 eV. In our tests four that it put at 13.7 to 23.7 eV were 0.6 to 2.1 eV too wide, with zero-point motion allowed for."], "values": {"band_gap_by_DD-RSH-CAM_in_eV": 10.07, "excess_of_the_least_direct_gap_over_the_band_gap_by_DD-RSH-CAM_in_eV": 0, "electronic_permittivity_by_r²SCAN": 3.06, "inverse_range_of_the_screening_in_Å⁻¹": 1.52}, "structure": {"cell": {"a": 4.759, "c": 12.995}, "sites": [["Al", "12c", 0, 0, 0.1481], ["O", "18e", 0.3064, 0, 0.25]], "relaxed_in": "r²SCAN", "starting_structure": "a measured one from the Crystallography Open Database"}, "notes_on_the_results": {"notes": ["The share at long range is the inverse of the electronic permittivity, which by perturbation theory in r²SCAN is 3.06, the mean of the principal values 3.04, 3.07 and 3.07.", "The inverse range, μ = 1.52 Å⁻¹, is fitted to the screening, as calculated at 338 wavevectors in the random-phase approximation on r²SCAN's bands.", "Band gap in DD-RSH-CAM, without spin–orbit coupling: 10.07 eV, direct, at Γ."]}, "run_times": {"this_calculation": ["r²SCAN DFPT permittivity and Born charges with their ground state (10 atoms, 100 k-points, 144-point k-mesh for the field's response in a reduced basis): 3.5 min on 4 vCPUs (Intel Xeon).", "RPA@r²SCAN dielectric matrix at one q-point with its ground state (10 atoms, 9 k-points, 763 empty bands, 150 eV screening cutoff): 8 s on 4 vCPUs (Intel Xeon).", "DD-RSH-CAM single point (10 atoms, 4×4×4 k-mesh): 6 s on 16 vCPUs (Intel Xeon).", "DD-RSH-CAM's screened stand-in single point with band energies (10 atoms, 4×4×4 k-mesh, bands at 1 k-point): 13 s on 16 vCPUs (Intel Xeon).", "Together these used 19 vCPU-minutes."]}}